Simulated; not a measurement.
{"formula": "Er2Au", "space_group": "Pnma", "property": "optical response and colour of a metal", "method": {"name": "r²SCAN", "program": "our DFT code", "known_error": "In our tests on 21 metals, its reflectance near 633 nm missed the measured one by 4 percentage points in the median, but by 19 to 28 in copper, TiN and AuAl₂, and in an earlier test by 38 in VN."}, "notes": ["The spectrum is that of independent particles, without local fields or spin–orbit coupling. The free electrons' damping isn't calculated, but taken as 0.1 eV. The transitions between bands are smeared by 0.1 eV, and their lifetimes, which would smooth peaks and dips, are left out.", "A reflectance is a flat surface's at normal incidence, and the colour is that of its mirror reflection in daylight. They and ε are means over polarisations. The film is free-standing and has that mean ε, and the sunlight is AM1.5G. The sphere is far smaller than the wavelength, and a value for a range is a mean over photon energy.", "r²SCAN puts the filled d bands of Au too high, so any transitions from them begin too low, in a true metal by some tenths of an eV. The 4f electrons of Er are held in the core, so every transition from or to them is missing.", "The lowest plasmon is taken as the first energy at which ε₁ rises through zero with an ε₂ under 2, or under 5 if that zero is sharp. The strongest peak of energy loss can lie far higher. Over 8 eV ε₁ often grazes zero, so the plasmon can be many eV wide, and another zero could have counted. Its energy hasn't been tested against measurement.", "The remaining notes are on the crystal's structure and ground state.", "Er is calculated as trivalent, with its 4f electrons held in the core, so their moment and levels are left out. Its PAW file is pslibrary's, regenerated with an added f projector that was set by agreement with VASP.", "The ground state's values with spin–orbit coupling are our DFT code's without it, plus the changes that VASP finds in r²SCAN, since our DFT code can't add it with our PAW files that hold 4f electrons in the core."], "values": {"unscreened_plasma_energy_of_free_electrons_eV": 2.47, "least_unscreened_plasma_energy_over_polarisations_eV": 2.26, "polarisation_of_plasmon_and_onset": "along b", "lowest_plasmon_eV": 13.67, "interband_onset_eV": null, "reflectance_percent": {"450 nm": 46, "550 nm": 52, "633 nm": 54, "650 nm": 54}, "permittivity_at_633_nm": {"ε1": -0.65, "ε2": 20}, "interband_ε2": {"0.5 eV": 44, "0.75 eV": 28, "1 eV": 23, "1.25 eV": 25, "1.5 eV": 21, "2 eV": 19, "3 eV": 9.1, "5 eV": 5.8}, "plasmonic_quality_−ε1/ε2_at_633_nm": 0.03, "colour_CIELAB": {"L*": 77, "a*": -2, "b*": 6, "C*": 7}, "sunlight_absorbed_by_an_opaque_piece_percent": 47, "daylight_through_a_10_nm_film_percent": 28, "width_of_hyperbolic_range_eV": 0.0, "absorption_of_a_small_sphere_in_water_um2_per_um3": {"400 to 700 nm": 20, "700 to 1350 nm": 5.8}, "mean_interband_ε2_from_800_to_2500_nm": 27}, "structure": {"cell": {"a": 7.007, "b": 4.893, "c": 8.777}, "sites": [["Er", "4c", 0.012, 0.25, 0.1752], ["Er", "4c", 0.1478, 0.25, 0.582], ["Au", "4c", 0.2429, 0.25, 0.9031]], "relaxed_in": "r²SCAN", "starting_structure": "a calculated one from the Materials Project"}, "ground_state": {"method": "r²SCAN", "program": "our DFT code", "energy_above_hull_meV_per_atom": 0, "magnetic_order_without_4f_moments": "none"}, "notes_on_the_results": {"notes": ["The free electrons' plasma energy is 2.47 eV (2.5 along a, 2.7 along b and 2.3 along c). The plasmon is given for light polarised along b, where the crystal conducts best. That polarisation's ε₁ first rises through zero at 1.02 eV, but with an ε₂ of 17 that is too damped to count as a plasmon. The lowest zero that is sharp, or has little loss, is the plasmon at 13.67 eV.", "Up to 8 eV, the mean ε₂ of the transitions between bands has a local peak of 6.5 at 6.4 eV. For light polarised along b, the ε₂ of the transitions between bands is already over 1 at 0.3 eV, the lowest energy that is looked at, so no onset is given. A clear window, in which it stays under 1 just above the plasmon, is looked for only where the plasmon lies under 5 eV.", "At 633 nm, by axis, ε is −1.2 + 19i along a, 1.0 + 17i along b and −1.8 + 23i along c. Depending on the polarisation, it reflects 54% along a, 50% along b and 57% along c, a contrast of 8 points by the unrounded values.", "The absorption of a small sphere of it in water has no strong, clear peak between 0.5 and 5 eV, but rises to 64 μm² per μm³ by 5 eV. The sphere's plasmon needs ε₁ near −3.5 and a small ε₂.", "From 2.74 eV to 3.98 eV, ε₁ is negative for one polarisation and positive for another, and that is the widest of several such stretches. But to count as hyperbolic it has to be larger in size than ε₂ in both, and no such range is 0.05 eV wide. Within that stretch it comes nearest at 3.36 eV, where ε is −3.3 + 8.6i along a, 2.2 + 8.6i along b and 0.98 + 7.7i along c."]}, "run_times": {"this_property": ["Our DFT code, r²SCAN single point with independent-particle optics (12 atoms, 200 k-points, 124 empty bands): 39 min on 4 vCPUs (AMD EPYC)."]}}